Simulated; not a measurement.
{"formula": "Ca2ZnRhO6", "space_group": "C2/m", "property": "relaxed structure and formation energy", "method": {"name": "r²SCAN", "program": "dft", "known_error": "On oxides and halides in our tests, it missed measured formation enthalpies by 0.07 eV per atom and volumes by 1% on average. Its competing phases and elements may have used any of our builds. Put on one zero, their energies agreed within 0.13 meV per atom in nine of ten, but about one magnetic run in fifty ended in another state."}, "notes": ["A learned potential took the relaxation's first steps, and DFT finished it. No distortion of lower symmetry was looked for, except any that an order of spins or orbitals brings, so the crystal may be unstable against one.", "The hull is built from a list of measured and predicted phases of these elements, in the same method. Most of those were relaxed by a learned potential and then loosely by DFT, which in a few left the potential's cell as it was.", "In our tests the cohesive energies of 22 transition metals missed by 0.4 eV per atom on average, and a compound carries its elements' errors in proportion.", "A label such as O1 counts that element's sites, in the structure's order.", "The formation energy is relative to fcc Ca, hcp Zn, fcc Rh and O₂ molecules.", "Our list of phases has no other structure of this formula, so none was compared.", "Its gap is called direct or indirect in the zone of the magnetic cell, which is twice as large as the crystal's primitive cell and folds its bands.", "The calculation leaves out spin–orbit coupling, which is strong on Rh, and can change or remove the moments, and with them the order and any gap.", "r²SCAN can choose the wrong magnetic order, or give one to a crystal that really has none."], "caution": "Some of these results are doubtful; see the notes after them.", "structure": {"cell": {"a": 9.393, "b": 5.427, "c": 5.498, "beta": 124.91}, "sites": [["Ca", "4i", 0.2493, 0, 0.7325], ["Zn", "2a", 0, 0, 0], ["Rh", "2d", 0, 0.5, 0.5], ["O", "4i", 0.2616, 0, 0.163], ["O", "8j", 0.0555, 0.2537, 0.3151]], "relaxed_in": "r²SCAN", "before_relaxation": {"source": "a calculated one from the Alexandria database", "space_group": "C2/m", "cell": {"a": 9.541, "b": 5.517, "c": 5.564, "beta": 124.7}, "sites": [["Ca", "4i", 0.2491, 0, 0.7283], ["Zn", "2a", 0, 0, 0], ["Rh", "2d", 0, 0.5, 0.5], ["O", "4i", 0.2629, 0, 0.1576], ["O", "8j", 0.0599, 0.2527, 0.3182]]}}, "values": {"formation_energy_eV_per_atom": -1.883, "energy_above_hull_meV_per_atom": 70, "cohesive_energy_eV_per_atom": 4.7, "band_gap_eV": 0.41, "gap_is_direct": false, "least_direct_gap_eV": 0.54, "density_g_per_cm3": 4.98, "volume_Å3_per_atom": 11.49, "magnetic_order": "antiferromagnetic", "kind_of_order_is_decided_in_this_method": true, "net_moment_μB_per_formula_unit": 0.0, "dimensions_of_bonding": 3, "is_polar": false, "nearest_neighbours_Å": {"Rh–O": 1.92, "Zn–O": 2.03, "Ca–O": 2.3}, "neighbours": {"Ca": "12 O (5 at 2.30 to 2.40 and 7 at 2.79 to 3.20 Å)", "Zn": "6 O (4 at 2.03 and 2 at 2.08 Å) [ZnO₆ octahedron, angles 85 to 95°]", "Rh": "6 O at 1.92 Å [RhO₆ octahedron]", "O1": "1 Rh at 1.92 Å, 1 Zn at 2.08 Å and 3 Ca (1 at 2.30 and 2 at 2.79 Å)", "O2": "1 Rh at 1.92 Å, 1 Zn at 2.03 Å (Rh–O–Zn 155°) and 4 Ca (2 at 2.39 to 2.40 and 2 at 3.05 to 3.13 Å)"}, "shortest_distances_of_other_pairs_Å": {"Ca–Rh": 3.26, "Ca–Zn": 3.3, "Ca–Ca": 3.73, "Zn–Rh": 3.85}, "lowest_mixture_of_other_formulas": [{"formula": "Ca5Rh3O12", "space_group": "P-62m", "share_of_atoms": 0.667, "formation_energy_eV_per_atom": -2.113, "structure_is_from": "our own calculations"}, {"formula": "ZnO", "space_group": "P6_3mc", "share_of_atoms": 0.2, "formation_energy_eV_per_atom": -1.636, "structure_is_from": "the Materials Project"}, {"formula": "CaO2", "space_group": "C2/c", "share_of_atoms": 0.1, "formation_energy_eV_per_atom": -2.161, "structure_is_from": "OQMD"}, {"formula": "O2", "space_group": "C2/m", "share_of_atoms": 0.033, "formation_energy_eV_per_atom": -0.028, "structure_is_from": "the Materials Project"}], "energy_above_that_mixture_meV_per_atom": 70}, "notes_on_the_results": {"notes": ["Through its 12 O, Ca shares faces with 6 Ca, 4 Zn and 4 Rh, and corners with 12 Ca. Through its 6 O, Zn shares faces with 8 Ca, and corners with 6 Rh. Through its 6 O, Rh shares faces with 8 Ca, and corners with 6 Zn.", "Without a U, the gap in r²SCAN of a compound with moments on an open d shell can be several times too narrow."]}, "run_times": {"relaxation_and_ground_state": ["The learned potential PET-MAD, first guess at the structure, which DFT may not use (10 atoms): 11 s on 4 vCPUs (AMD EPYC).", "r²SCAN single point, 7 runs (10 atoms): from 5 s (5×5×5 k-mesh, light settings) to 18 s (128 k-points, spin-polarised, light settings) on 4 vCPUs, summing to 86 s.", "r²SCAN single point, 8 runs (spin-polarised): from 5 s (20 atoms, 60 k-points, light settings) to 14 s (20 atoms, 180 k-points) on 16 vCPUs (AMD EPYC), summing to 62 s.", "r²SCAN relaxation, 2 runs (spin-polarised): 7 s (10 atoms, 162 k-points, 6 steps) and 21 s (20 atoms, 180 k-points, 4 steps) on 16 vCPUs (AMD EPYC).", "r²SCAN single point with band energies, 3 runs (20 atoms, 180 k-points, spin-polarised): from 19 s (bands at 15 k-points) to 40 s (bands at 75 k-points) on 16 vCPUs, summing to 96 s.", "Together these used 56 vCPU-minutes."]}}